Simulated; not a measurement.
{"material": "CuAu(101) on YB₆(111) (calcium hexaboride structure)", "family": "metal films on borides", "design": {"metal": "CuAu(101)", "substrate": "YB6(111)"}, "interface": "CuAu(101) on YB₆(111) (calcium hexaboride structure)", "metal_structure": "L1₀", "model": "A clean film on a clean face, at 0 K. It is strained to a common cell with at least six of its atoms to a layer, and never to a smaller one or a multiple of that, even where the two lattices match, so it usually meets the face at many different sites. The work of adhesion is the work to part them, or twice the metal's surface energy if that is less. The contact angle follows from it by the Young–Dupré equation.", "method": "r²SCAN+rVV10 with PAW at 450 eV, in the DFT code. The learned potential PET-MAD searched for the face's reconstruction and the film's placing, and DFT relaxed the lowest that it found, with the ceramic's lower half held and the film's outer layers rigid. There is no dipole correction. Each material's crystal and surface energy, and an insulator's band edges, were calculated once beforehand, and aren't among this design's timed runs.", "check_against_measurements": {"summary": "The work of adhesion was compared with published wetting, mostly read at second hand (Samsonov 1973, Passerone 2006 and 2007, and others). Nearly all is of liquid drops, whose works were divided by 0.78, the median ratio of the liquids' measured tensions to the calculated surface energies. On 18 pairs, changes were 1.21 J/m² off, against 1.36 for predicting none. All 18 were calculated to wet fully, though 13 were measured at over 90°, perhaps on oxidised faces. Each value is then twice the metal's surface energy, whatever the substrate. With one disputed pair, Cu on TiB₂, the method is no better than predicting no change. The height is unchecked. Those pairs are all on TiB₂, ZrB₂ and HfB₂, so the other borides are unchecked, as are films of Sb, Bi and compounds.", "properties": {"work of adhesion": {"bar": "missed, with an error in a change of 1.21 J/m² where at most 0.45 was allowed, and 55% of signs right where 80% were needed", "least_change_taken_as_resolved": "1.3 J/m²"}}}, "warnings": ["The film is perfectly ordered, and none of its elements is let gather at a face. Its contact angle is only formal."], "caution": "Some of these results are doubtful; see the notes after them.", "work_of_adhesion_J_per_m2": 2.0, "work_to_part_J_per_m2": 2.0, "work_to_part_before_sides_relax_J_per_m2": 2.85, "work_to_part_by_PET_MAD_J_per_m2": 1.48, "contact_angle_degrees": 65, "metal_surface_energy_J_per_m2": 1.41, "ceramic_surface_energy_mean_of_both_faces_J_per_m2": 1.6, "first_layer_above_highest_ceramic_atom_angstrom": 1.65, "first_layer_to_nearest_ceramic_atom": {"Au–B": {"least_angstrom": 2.25, "mean_angstrom": 2.39}, "Au–Y": {"least_angstrom": 2.95, "mean_angstrom": 3.24}, "Cu–B": {"least_angstrom": 2.1, "mean_angstrom": 2.19}, "Cu–Y": {"least_angstrom": 2.96, "mean_angstrom": 3.24}}, "in_the_top_angstrom_of_a_cell_of_the_bare_face": "6 B and 1 Y", "area_angstrom2": 115.6, "film_principal_strains": [0.0662, -0.0668], "angle_as_laid_between_film_shortest_in_plane_bond_and_face_shortest_repeat_degrees": 17.0, "k_mesh": [3, 2, 1], "crystals": ["YB₆ is indexed in Pm-3m, with a = 4.084 Å, as DFT relaxed it. It started from the Materials Project's entry mp-2203, which PET-MAD relaxed first.", "CuAu is indexed in P4/mmm, with a = 2.845 Å, c = 3.533 Å, as DFT relaxed it. It started from the Crystallography Open Database's entry 9004223, which PET-MAD relaxed first."], "structure_relaxed_by_PET_MAD": {"cell_angstrom": [[8.664, 5.002, 0.0], [-5.776, 10.005, 0.0], [0.0, 0.0, 27.615]], "elements": ["B", "B", "B", "B", "B", "B", "B", "B", "B", "B", "B", "B", "Y", "Y", "Y", "Y", "B", "B", "B", "B", "B", "B", "B", "B", "B", "B", "B", "B", "B", "B", "B", "B", "B", "B", "B", "B", "B", "B", "B", "B", "Y", "Y", "Y", "Y", "B", "B", "B", "B", "B", "B", "B", "B", "B", "B", "B", "B", "B", "B", "B", "B", "B", "B", "B", "B", "B", "B", "B", "B", "Y", "Y", "Y", "Y", "B", "B", "B", "B", "B", "B", "B", "B", "B", "B", "B", "B", "B", "B", "B", "B", "B", "B", "B", "B", "B", "B", "B", "B", "Y", "Y", "Y", "Y", "B", "B", "B", "B", "B", "B", "B", "B", "B", "B", "B", "B", "Cu", "Cu", "Cu", "Cu", "Cu", "Cu", "Cu", "Cu", "Cu", "Au", "Au", "Au", "Au", "Au", "Au", "Au", "Au", "Au", "Cu", "Cu", "Cu", "Cu", "Cu", "Cu", "Cu", "Cu", "Cu", "Au", "Au", "Au", "Au", "Au", "Au", "Au", "Au", "Au", "Cu", "Cu", "Cu", "Cu", "Cu", "Cu", "Cu", "Cu", "Cu", "Au", "Au", "Au", "Au", "Au", "Au", "Au", "Au", "Au", "Cu", "Cu", "Cu", "Cu", "Cu", "Cu", "Cu", "Cu", "Cu", "Au", "Au", "Au", "Au", "Au", "Au", "Au", "Au", "Au"], "positions_angstrom": [[0.804, 9.542, 5.501], [-4.972, 9.542, 5.501], [3.692, 4.54, 5.501], [-2.084, 4.54, 5.501], [4.974, 9.541, 5.502], [-0.802, 9.541, 5.502], [2.086, 14.543, 5.502], [2.086, 4.538, 5.502], [2.888, 5.93, 5.5], [-2.888, 5.93, 5.5], [0.0, 10.932, 5.5], [0.0, 0.928, 5.5], [-0.002, 6.673, 6.113], [2.886, 11.676, 6.113], [2.886, 1.671, 6.113], [5.774, 6.673, 6.113], [2.027, 8.835, 6.274], [-3.749, 8.835, 6.274], [4.915, 3.833, 6.274], [-0.861, 3.833, 6.274], [3.75, 8.835, 6.275], [-2.026, 8.835, 6.275], [6.638, 3.832, 6.275], [0.862, 3.832, 6.275], [2.888, 7.342, 6.273], [-2.888, 7.342, 6.273], [0.0, 12.345, 6.273], [0.0, 2.34, 6.273], [3.757, 7.835, 7.724], [-2.019, 7.835, 7.724], [0.869, 12.837, 7.724], [0.869, 2.832, 7.724], [2.018, 7.835, 7.724], [-3.758, 7.835, 7.724], [4.907, 2.833, 7.724], [-0.87, 2.833, 7.724], [2.888, 9.341, 7.724], [-2.888, 9.341, 7.724], [5.776, 4.338, 7.724], [0.0, 4.338, 7.724], [-2.888, 5.01, 8.303], [0.0, 10.012, 8.303], [0.0, 0.007, 8.303], [2.888, 5.01, 8.303], [-0.87, 7.172, 8.683], [2.018, 12.174, 8.683], [2.018, 2.17, 8.683], [4.906, 7.172, 8.683], [0.87, 7.172, 8.683], [3.758, 12.174, 8.683], [3.758, 2.17, 8.683], [6.646, 7.172, 8.683], [0.0, 5.665, 8.683], [2.888, 10.667, 8.683], [-2.888, 10.667, 8.683], [5.776, 5.665, 8.683], [0.877, 6.173, 10.088], [3.767, 11.176, 10.099], [-2.01, 11.172, 10.101], [6.655, 6.172, 10.103], [-0.869, 6.161, 10.096], [2.027, 11.175, 10.111], [2.016, 1.169, 10.113], [4.914, 6.158, 10.109], [0.002, 7.681, 10.09], [2.893, 12.689, 10.098], [2.889, 2.678, 10.104], [5.771, 7.672, 10.101], [2.91, 8.332, 10.97], [-2.885, 8.466, 10.776], [-0.005, 13.321, 10.896], [-0.028, 3.336, 10.971], [2.02, 5.522, 11.051], [4.912, 10.519, 11.065], [-0.865, 10.508, 11.054], [7.794, 5.519, 11.078], [-2.011, 5.498, 11.062], [0.883, 10.512, 11.076], [0.873, 0.519, 11.091], [3.778, 5.496, 11.085], [0.012, 9.0, 11.053], [2.891, 14.009, 11.066], [2.885, 3.998, 11.073], [5.763, 8.985, 11.07], [0.879, 9.505, 12.503], [-4.913, 9.484, 12.522], [3.76, 4.491, 12.522], [-2.003, 4.466, 12.48], [4.872, 9.491, 12.487], [-0.882, 9.486, 12.479], [1.987, 14.494, 12.492], [1.95, 4.509, 12.466], [2.879, 6.06, 12.47], [-2.871, 6.04, 12.48], [-0.014, 11.011, 12.491], [0.005, 1.012, 12.548], [-0.107, 6.727, 12.71], [3.109, 11.726, 12.814], [-2.925, 11.722, 12.786], [5.83, 6.565, 12.816], [2.025, 8.883, 13.541], [-3.773, 8.81, 13.516], [4.867, 3.772, 13.538], [-0.924, 3.798, 13.573], [3.737, 8.875, 13.561], [-2.031, 8.815, 13.469], [0.841, 13.844, 13.517], [0.824, 3.864, 13.517], [2.881, 7.349, 13.536], [-2.876, 7.335, 13.527], [-0.068, 12.328, 13.483], [-0.018, 2.336, 13.59], [12.918, 9.631, 15.436], [9.203, 6.016, 15.178], [7.342, 17.254, 15.207], [10.828, 10.451, 14.444], [7.338, 7.618, 15.325], [7.282, 12.675, 15.15], [14.392, 14.263, 14.5], [3.629, 13.63, 15.473], [11.456, 14.946, 15.186], [12.986, 12.238, 15.357], [10.583, 8.098, 15.397], [15.435, 10.093, 15.433], [9.975, 12.658, 15.335], [8.183, 10.179, 15.358], [8.639, 15.0, 15.59], [4.968, 11.469, 15.513], [5.868, 15.057, 15.25], [1.469, 12.327, 15.169], [13.952, 10.77, 17.581], [11.03, 7.343, 17.754], [10.642, 18.933, 17.606], [11.799, 12.386, 17.709], [8.719, 8.922, 17.648], [9.698, 13.947, 17.697], [6.484, 10.685, 17.546], [7.26, 15.746, 17.627], [4.121, 12.396, 17.752], [11.333, 9.867, 17.551], [8.039, 6.464, 17.639], [13.676, 8.21, 17.627], [9.052, 11.466, 17.666], [14.577, 13.225, 17.524], [6.808, 13.205, 17.66], [12.375, 14.864, 17.601], [4.52, 14.889, 17.663], [10.078, 16.437, 17.721], [12.181, 8.609, 19.899], [8.972, 5.274, 19.899], [8.651, 16.946, 19.899], [9.934, 10.276, 19.899], [15.39, 11.944, 19.899], [7.688, 11.944, 19.899], [13.143, 13.611, 19.899], [5.442, 13.611, 19.899], [10.897, 15.278, 19.899], [12.662, 11.11, 19.899], [9.453, 7.775, 19.899], [14.908, 9.442, 19.899], [10.416, 12.777, 19.899], [7.207, 9.442, 19.899], [8.169, 14.445, 19.899], [4.96, 11.11, 19.899], [5.923, 16.112, 19.899], [11.378, 17.78, 19.899], [13.443, 9.921, 22.115], [10.234, 6.586, 22.115], [9.913, 18.258, 22.115], [11.197, 11.588, 22.115], [7.988, 8.253, 22.115], [8.95, 13.256, 22.115], [5.742, 9.921, 22.115], [6.704, 14.923, 22.115], [12.16, 16.59, 22.115], [10.715, 9.087, 22.115], [16.171, 10.754, 22.115], [12.962, 7.42, 22.115], [8.469, 10.754, 22.115], [13.924, 12.422, 22.115], [6.223, 12.422, 22.115], [11.678, 14.089, 22.115], [3.977, 14.089, 22.115], [9.432, 15.757, 22.115]]}, "structure_relaxed_by_DFT": {"cell_angstrom": [[8.664, 5.002, 0.0], [-5.776, 10.005, 0.0], [0.0, 0.0, 27.615]], "elements": ["B", "B", "B", "B", "B", "B", "B", "B", "B", "B", "B", "B", "Y", "Y", "Y", "Y", "B", "B", "B", "B", "B", "B", "B", "B", "B", "B", "B", "B", "B", "B", "B", "B", "B", "B", "B", "B", "B", "B", "B", "B", "Y", "Y", "Y", "Y", "B", "B", "B", "B", "B", "B", "B", "B", "B", "B", "B", "B", "B", "B", "B", "B", "B", "B", "B", "B", "B", "B", "B", "B", "Y", "Y", "Y", "Y", "B", "B", "B", "B", "B", "B", "B", "B", "B", "B", "B", "B", "B", "B", "B", "B", "B", "B", "B", "B", "B", "B", "B", "B", "Y", "Y", "Y", "Y", "B", "B", "B", "B", "B", "B", "B", "B", "B", "B", "B", "B", "Cu", "Cu", "Cu", "Cu", "Cu", "Cu", "Cu", "Cu", "Cu", "Au", "Au", "Au", "Au", "Au", "Au", "Au", "Au", "Au", "Cu", "Cu", "Cu", "Cu", "Cu", "Cu", "Cu", "Cu", "Cu", "Au", "Au", "Au", "Au", "Au", "Au", "Au", "Au", "Au", "Cu", "Cu", "Cu", "Cu", "Cu", "Cu", "Cu", "Cu", "Cu", "Au", "Au", "Au", "Au", "Au", "Au", "Au", "Au", "Au", "Cu", "Cu", "Cu", "Cu", "Cu", "Cu", "Cu", "Cu", "Cu", "Au", "Au", "Au", "Au", "Au", "Au", "Au", "Au", "Au"], "positions_angstrom": [[0.804, 9.542, 5.501], [-4.972, 9.542, 5.501], [3.692, 4.54, 5.501], [-2.084, 4.54, 5.501], [4.974, 9.541, 5.502], [-0.802, 9.541, 5.502], [2.086, 14.543, 5.502], [2.086, 4.538, 5.502], [2.888, 5.93, 5.5], [-2.888, 5.93, 5.5], [0.0, 10.932, 5.5], [0.0, 0.928, 5.5], [-0.002, 6.673, 6.113], [2.886, 11.676, 6.113], [2.886, 1.671, 6.113], [5.774, 6.673, 6.113], [2.027, 8.835, 6.274], [-3.749, 8.835, 6.274], [4.915, 3.833, 6.274], [-0.861, 3.833, 6.274], [3.75, 8.835, 6.275], [-2.026, 8.835, 6.275], [6.638, 3.832, 6.275], [0.862, 3.832, 6.275], [2.888, 7.342, 6.273], [-2.888, 7.342, 6.273], [0.0, 12.345, 6.273], [0.0, 2.34, 6.273], [3.757, 7.835, 7.724], [-2.019, 7.835, 7.724], [0.869, 12.837, 7.724], [0.869, 2.832, 7.724], [2.018, 7.835, 7.724], [-3.758, 7.835, 7.724], [4.907, 2.833, 7.724], [-0.87, 2.833, 7.724], [2.888, 9.341, 7.724], [-2.888, 9.341, 7.724], [5.776, 4.338, 7.724], [0.0, 4.338, 7.724], [-2.888, 5.01, 8.303], [0.0, 10.012, 8.303], [0.0, 0.007, 8.303], [2.888, 5.01, 8.303], [-0.87, 7.172, 8.683], [2.018, 12.174, 8.683], [2.018, 2.17, 8.683], [4.906, 7.172, 8.683], [0.87, 7.172, 8.683], [3.758, 12.174, 8.683], [3.758, 2.17, 8.683], [6.646, 7.172, 8.683], [0.0, 5.665, 8.683], [2.888, 10.667, 8.683], [-2.888, 10.667, 8.683], [5.776, 5.665, 8.683], [0.877, 6.169, 10.093], [3.766, 11.172, 10.104], [-2.009, 11.167, 10.1], [6.657, 6.168, 10.106], [-0.87, 6.159, 10.102], [2.025, 11.173, 10.114], [2.014, 1.169, 10.112], [4.912, 6.154, 10.11], [0.005, 7.677, 10.097], [2.896, 12.69, 10.1], [2.89, 2.673, 10.11], [5.773, 7.669, 10.107], [2.91, 8.328, 10.795], [-2.898, 8.374, 10.49], [0.014, 13.318, 10.584], [-0.01, 3.307, 10.836], [2.026, 5.517, 11.048], [4.911, 10.515, 11.072], [-0.863, 10.492, 11.046], [7.795, 5.511, 11.079], [-2.016, 5.494, 11.062], [0.884, 10.507, 11.073], [0.872, 0.518, 11.084], [3.778, 5.486, 11.08], [0.01, 8.996, 11.054], [2.905, 14.012, 11.061], [2.884, 3.991, 11.081], [5.763, 8.985, 11.07], [0.882, 9.501, 12.505], [-4.909, 9.482, 12.524], [3.762, 4.487, 12.515], [-1.992, 4.455, 12.474], [4.868, 9.48, 12.488], [-0.883, 9.48, 12.483], [1.991, 14.482, 12.488], [1.952, 4.505, 12.465], [2.885, 6.062, 12.465], [-2.873, 6.023, 12.493], [-0.018, 11.009, 12.482], [0.012, 1.011, 12.544], [-0.101, 6.729, 12.69], [3.05, 11.764, 12.755], [-2.883, 11.669, 12.733], [5.839, 6.56, 12.774], [2.033, 8.864, 13.526], [-3.761, 8.802, 13.503], [4.871, 3.778, 13.527], [-0.908, 3.801, 13.551], [3.74, 8.877, 13.558], [-2.024, 8.799, 13.48], [0.833, 13.835, 13.495], [0.827, 3.852, 13.499], [2.901, 7.355, 13.504], [-2.883, 7.326, 13.53], [-0.079, 12.333, 13.456], [-0.012, 2.326, 13.59], [12.962, 9.678, 15.448], [9.204, 6.07, 15.241], [7.345, 17.253, 15.227], [10.905, 10.458, 14.432], [7.283, 7.646, 15.308], [7.245, 12.627, 15.187], [14.431, 14.412, 14.499], [3.503, 13.698, 15.519], [11.385, 14.944, 15.197], [13.019, 12.325, 15.326], [10.618, 8.115, 15.365], [15.459, 10.098, 15.414], [9.979, 12.647, 15.313], [8.251, 10.154, 15.339], [8.598, 14.961, 15.674], [4.829, 11.561, 15.466], [5.853, 15.019, 15.237], [1.401, 12.301, 15.145], [13.989, 10.832, 17.551], [10.999, 7.46, 17.752], [10.626, 18.971, 17.601], [11.907, 12.456, 17.7], [8.74, 8.974, 17.645], [9.836, 13.954, 17.664], [6.488, 10.762, 17.384], [7.162, 15.854, 17.575], [4.157, 12.486, 17.744], [11.329, 9.97, 17.462], [8.01, 6.517, 17.618], [13.662, 8.278, 17.607], [9.029, 11.515, 17.642], [14.582, 13.305, 17.493], [6.813, 13.279, 17.65], [12.391, 14.956, 17.57], [4.517, 14.981, 17.626], [10.05, 16.469, 17.688], [12.149, 8.589, 19.842], [8.94, 5.255, 19.842], [8.619, 16.927, 19.842], [9.902, 10.257, 19.842], [15.358, 11.924, 19.842], [7.656, 11.924, 19.842], [13.111, 13.592, 19.842], [5.41, 13.592, 19.842], [10.865, 15.259, 19.842], [12.63, 11.091, 19.842], [9.421, 7.756, 19.842], [14.876, 9.423, 19.842], [10.384, 12.758, 19.842], [7.175, 9.423, 19.842], [8.137, 14.425, 19.842], [4.928, 11.091, 19.842], [5.891, 16.093, 19.842], [11.346, 17.76, 19.842], [13.411, 9.902, 22.058], [10.202, 6.567, 22.058], [9.881, 18.239, 22.058], [11.165, 11.569, 22.058], [7.956, 8.234, 22.058], [8.918, 13.236, 22.058], [5.71, 9.902, 22.058], [6.672, 14.904, 22.058], [12.128, 16.571, 22.058], [10.683, 9.068, 22.058], [16.139, 10.735, 22.058], [12.93, 7.4, 22.058], [8.437, 10.735, 22.058], [13.892, 12.403, 22.058], [6.191, 12.403, 22.058], [11.646, 14.07, 22.058], [3.945, 14.07, 22.058], [9.4, 15.738, 22.058]]}, "notes_on_the_results": {"warnings": ["The first layer's atoms have moved sideways against one another by 1.1 Å in rms, so that layer has turned or rearranged under the rest of the film, and the results are for that structure. In PET-MAD this placing takes 1.48 J/m² to part, against a median of 1.47 for all 16.", "The ceramic's highest atom, from which the height is taken, is one B that stands 0.30 Å higher than the top of the bare face. It needn't have risen alone.", "Relaxed from where they part, the two sides would give 2.05 J/m². The work to part is less, since a side lies lower when it's relaxed as it was first made."]}, "run_times": ["search of a film's placings with PET-MAD (184 atoms): 249 s on 16 vCPUs (AMD EPYC).", "r²SCAN+rVV10 relaxation of a slab, 6 runs (72 to 184 atoms): 63 to 2,392 s each on 16 vCPUs (AMD EPYC, Intel Xeon)."]}